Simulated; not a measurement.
{"formula": "LaCuF6", "space_group": "R-3m", "property": "refractive index and optical absorption", "method": {"name": "r²SCAN by independent particles, moved to HSE06's gap, without excitons, local fields, phonons or spin–orbit coupling", "program": "dft", "known_error": "We have no test on magnets, and in our tests on 54 other crystals with direct gaps over 1.2 eV, it missed the refractive index measured below the gap by 3% on average."}, "notes": ["In a magnet one shift for all transitions is crude, and those within an ion's own shell, which colour many such crystals, are missing. r²SCAN misplaces the f levels of La, so the transitions from or to them are unreliable.", "The onsets share the error of HSE06's gap. In our tests on 44 magnetic insulators of 3d metals, HSE06 missed the measured gap, mostly an edge of absorption, by 0.7 eV on average, and was usually too wide.", "The remaining notes are on the crystal's structure and ground state.", "r²SCAN can choose the wrong magnetic order, or give one to a crystal that really has none."], "caution": "The crystal's structure or ground state is in some doubt; see the notes after the results.", "structure": {"cell": {"a": 7.012, "c": 6.741}, "sites": [["La", "3a", 0, 0, 0], ["Cu", "3b", 0, 0, 0.5], ["F", "18h", 0.1198, 0.8802, 0.6751]], "relaxed_in": "r²SCAN", "starting_structure": "a calculated one from the Alexandria database"}, "values": {"refractive_index_at_long_wavelengths": 1.76, "electronic_permittivity": 3.09, "refractive_index_at_589_nm": 1.81, "refractive_index_at_589_nm_by_polarisation": {"across c": 1.77, "along c": 1.9}, "birefringence_at_long_wavelengths": 0.109, "birefringence_at_589_nm": 0.132, "abbe_number": 17, "onset_of_direct_absorption_at_1_per_μm_eV": 4.01, "onset_above_band_gap_eV": 0.06, "onset_of_direct_absorption_at_10_per_μm_eV": 4.04, "direct_absorption_at_589_nm_per_μm": 0, "efficiency_of_an_ideal_solar_cell_0.5_μm_thick_by_direct_absorption_percent": 0.0}, "ground_state": {"method": "r²SCAN", "program": "dft", "energy_above_hull_meV_per_atom": 33, "magnetic_order": "antiferromagnetic"}, "notes_on_the_results": {"notes": ["Every transition is moved up by 1.82 eV, which makes the least direct gap 4.01 eV, as in HSE06. The band gap in HSE06 is 3.95 eV, and without phonons nothing is absorbed between the two.", "The transition across r²SCAN's least direct gap is weak: its Kane energy 2|p|²/m is 0.04 eV, as a mean over polarisations (0.06 across c and 0.00 along c). That is summed over the 3 transitions within about 0.03 eV of the lowest. The first transition at that point whose mean Kane energy is 1 eV or more lies 0.08 eV higher. But absorption is strong just above that gap, so the transition across the least direct gap doesn't describe the edge.", "Up to 11 eV, the mean ε₂, smoothed by 0.1 eV, has 5 peaks, of which the lowest in energy and the most prominent are 5.8 at 4.1 eV, 2.8 at 5.5 eV, 2.1 at 6.7 eV and 0.66 at 9.4 eV.", "The remaining notes are on the crystal's structure and ground state.", "The crystal's relaxation began in space group C2/m with 8 atoms in the primitive cell, and ended within 0.03 Å of the higher symmetry of space group R-3m.", "Without a U, the gap in r²SCAN of a compound with moments on an open d shell can be several times too narrow."]}, "run_times": {"this_property": ["HSE06 single point with band energies (32 atoms, 18 k-points, bands at 7 k-points, spin-polarised): 94 s on 16 vCPUs (AMD EPYC).", "r²SCAN single point with independent-particle optics (32 atoms, 108 k-points, 279 bands, k·p interpolation between the k-points, spin-polarised): 1.8 min on 16 vCPUs (AMD EPYC).", "r²SCAN single point with independent-particle optics (32 atoms, 108 k-points, 1 k-point for the optics, 92 empty bands, spin-polarised): 48 s on 16 vCPUs (AMD EPYC).", "Together these used 66 vCPU-minutes."]}}